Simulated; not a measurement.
{"formula": "FeP4", "space_group": "C222_1", "property": "Bader charges", "method": {"name": "r²SCAN, with Bader's analysis of the density", "program": "our DFT code", "known_error": "In our tests on over 100 crystals, our DFT code's and VASP's mean charges of an element differed by 0.01 e in the median, and by about 0.3 e at most, in perchlorates, where our DFT code's match a calculation with all the electrons."}, "notes": ["Sites are numbered by element in the order of the structure's list, and are given only where an element's atoms differ by 0.05 e or more.", "A Bader charge is not an oxidation state: in a salt it's usually smaller, and in an alloy it also counts how the atoms share the space.", "Our own script averages the atoms' charges, and gives any maximum of the density on a bond between two like atoms of a non-metal or metalloid to those atoms.", "The remaining notes are on the crystal's structure and ground state.", "A real form can lie above another if it is made at high pressure or temperature. DFT can also misrank two forms, as r²SCAN puts rutile above anatase, and hcp Co above bcc.", "r²SCAN puts the magnetic metals Cr, Fe and Co too low in energy beside many of their compounds, so one that has been made can seem unstable, most of all where that element is among its competing phases.", "The gap in r²SCAN is typically 20 to 30% too narrow, by our tests."], "caution": "The crystal's structure or ground state is in some doubt; see the notes after the results.", "values": {"mean_charges_e": {"Fe": 0.35, "P": -0.09}, "charges_of_unlike_sites_e": {"P1": -0.13, "P2": -0.05}, "mean_basin_volumes_Å3": {"Fe": 10.0, "P": 15.1}}, "structure": {"cell": {"a": 4.989, "b": 10.205, "c": 5.53}, "sites": [["Fe", "4b", 0, 0.1736, 0.25], ["P", "8c", 0.1802, 0.1823, 0.6339], ["P", "8c", 0.2116, 0.4812, 0.6976]], "relaxed_in": "r²SCAN", "starting_structure": "a measured one from the Crystallography Open Database"}, "ground_state": {"method": "r²SCAN", "program": "our DFT code", "energy_above_hull_meV_per_atom": 27, "magnetic_order": "none"}, "notes_on_the_results": {"notes": ["The remaining notes are on the crystal's structure and ground state.", "The crystal lies 27 meV per atom above another structure of this formula, a measured one (COD 1539808) in space group C2/c."]}, "run_times": {"this_property": ["Our DFT code, r²SCAN single point with Bader charges (10 atoms, 300 k-points): 19 s on 4 vCPUs (AMD EPYC)."]}}